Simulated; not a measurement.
{"formula": "K3Co2Cl8", "space_group": "P-1", "property": "altermagnetism and spin splitting", "method": {"name": "r²SCAN+U+rVV10 (U = 2.3 eV on Co)", "program": "dft", "known_error": "Its classing of a given order agreed with a second analysis for all 137 antiferromagnets in our tests, so it is as sure as the calculated order and structure."}, "notes": ["These values belong to the calculated collinear order, which may well not be the real one, and another order would have others.", "The remaining notes are on the crystal's structure and ground state.", "r²SCAN+U+rVV10 can choose the wrong magnetic order, or give one to a crystal that really has none.", "With a U, an order of the d orbitals can distort a crystal far more than it really does."], "caution": "The crystal's structure or ground state is in some doubt; see the notes after the results.", "structure": {"cell": {"a": 6.912, "b": 6.97, "c": 9.37, "alpha": 68.5, "beta": 68.47, "gamma": 60.72}, "sites": [["K", "1a", 0, 0, 0], ["K", "2i", 0.2043, 0.2034, 0.3951], ["Co", "2i", 0.4075, 0.4087, 0.7783], ["Cl", "2i", 0.2189, 0.6884, 0.3075], ["Cl", "2i", 0.2187, 0.7758, 0.6861], ["Cl", "2i", 0.3132, 0.3319, 0.0385], ["Cl", "2i", 0.3208, 0.2102, 0.6914]], "relaxed_in": "r²SCAN+U+rVV10 (U = 2.3 eV on Co)", "starting_structure": "a calculated one from the Alexandria database"}, "values": {"is_altermagnet": false, "largest_spin_moment_within_a_sphere_μB": 2.71}, "ground_state": {"method": "r²SCAN+U+rVV10", "program": "dft", "energy_above_hull_meV_per_atom": 61, "magnetic_order": "antiferromagnetic", "kind_of_order_is_decided_in_this_method": false}, "notes_on_the_results": {"notes": ["In the calculated order, spins are parallel out to 5.47 Å, and opposed in all of the Co–Co pairs at 5.50 Å and in all at 5.55 Å. The real crystal's pattern can be another.", "It isn't an altermagnet, since a translation takes one spin's atoms to the other's, which makes the two spins' bands the same at every k-point. None of the orders that were searched is one.", "The remaining notes are on the crystal's structure and ground state.", "The crystal's relaxation began in space group R-3m with 13 atoms in the primitive cell, and didn't keep that symmetry.", "The magnetic order is undecided, since the lowest states are too close to rank with confidence.", "The ground state's Fermi level lies about 0.1 eV below a gap of about 2.5 eV, with 2 holes between them for every 26 atoms.", "The crystal comes out as a metal with its U, which suits insulators: a U favours moments, and an order of charges or orbitals that would open a gap can be missed."]}}